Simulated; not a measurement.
{"formula": "Ge3Si", "space_group": "P-4m2", "property": "quasiparticle band gap", "method": {"name": "G₀W₀ from r²SCAN, without phonons or spin–orbit coupling, but for the values that name the coupling", "program": "dft", "known_error": "In our tests on 44 semiconductors without heavy atoms, none an oxide, G₀W₀ from r²SCAN missed the measured band gap by 0.15 eV on average, and was more often too wide."}, "notes": ["Those differ slightly, which adds to the error of any difference between the runs, and can by itself fail a check.", "For the gap with spin–orbit coupling, each band edge is moved as the coupling moves it in r²SCAN.", "The DFT code gives the quasiparticle levels, and our own scripts extrapolate them in plane waves and k-points and interpolate them onto a denser mesh of k-points.", "Coordinates of k are in the reciprocal axes of the conventional cell."], "structure": {"cell": {"a": 3.967, "c": 5.604}, "sites": [["Ge", "1a", 0, 0, 0], ["Ge", "2g", 0, 0.5, 0.2557], ["Si", "1c", 0.5, 0.5, 0.5]], "relaxed_in": "r²SCAN", "starting_structure": "an ordered model of a disordered alloy, made by putting other elements into a structure from the Materials Project or the Crystallography Open Database and relaxing it with the learned potential PET-OMat"}, "values": {"band_gap_eV": 1.03, "gap_type": "indirect", "valence_top_at": "Γ", "conduction_bottom_at": "R", "least_direct_gap_eV": 1.28, "least_direct_gap_at": "near k = (0, 0, 0.05)", "numerical_error_eV": 0.07, "quasiparticle_weight_at_valence_top": 0.78, "quasiparticle_weight_at_conduction_bottom": 0.79, "gap_between_the_same_states_in_r²SCAN_eV": 0.56, "gap_between_the_same_states_with_bare_exchange_eV": 5.3, "band_gap_with_spin_orbit_eV": 0.96, "least_direct_gap_with_spin_orbit_eV": 1.2}, "ground_state": {"method": "r²SCAN", "program": "dft", "energy_above_hull_meV_per_atom": 8, "band_gap_eV": 0.56, "magnetic_order": "none"}, "notes_on_the_results": {"notes": ["On 108 k-points, with the screening and the empty bands cut off at 100 eV, G₀W₀'s gap is an unconverged 0.99 eV. Extrapolating the mesh, from 64 and 108 points, changes that by +0.05 eV. Extrapolating the basis, by runs with harder PAW files and cutoffs of up to 400 eV on a coarser mesh, and by a remainder that is fitted to higher cutoffs in small cells, changes it by −0.01 eV. The numerical error is about ±0.07 eV, mostly from the basis."]}, "run_times": {"this_property": ["G₀W₀@r²SCAN quasiparticle energies with their ground state, 3 runs (4 atoms, 223 bands, 100 eV screening cutoff): from 5 s (4 k-points) to 26 s (108 k-points) on 4 vCPUs, summing to 49 s.", "G₀W₀@r²SCAN quasiparticle energies with their ground state, 3 runs (4 atoms, 4 k-points): from 23 s (447 bands, 165 eV screening cutoff) to 6.6 min (1,625 bands, 400 eV screening cutoff) on 4 vCPUs (Intel Xeon), summing to 8.2 min.", "r²SCAN single point with band energies (4 atoms, 256 k-points, bands at 23 k-points): 6 s on 4 vCPUs (Intel Xeon).", "r²SCAN+SOC single point with band energies (4 atoms, 245 k-points, with a search for the band edges over many further k-points): 4 s on 16 vCPUs (AMD EPYC).", "Together these used 37 vCPU-minutes."]}}